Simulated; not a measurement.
{"formula": "K3Sr2AmO6", "space_group": "C2/m", "property": "band gap", "method": {"name": "HSE06, without phonons or spin–orbit coupling", "program": "our DFT code", "known_error": "We have no test on such magnets, and in our tests on four magnetic dioxides of actinides HSE06 missed the measured gap by 0.3 eV on average."}, "notes": ["With americium this gap may depend on the code: in our one test, of its diiodide, VASP's was 0.4 eV narrower than our DFT code's.", "Spin–orbit coupling, which is left out, splits a partly filled f shell, and may change this gap markedly.", "Coordinates of k are in the reciprocal axes of the conventional cell.", "The remaining notes are on the crystal's structure and ground state.", "Nearly all the compounds of Am from which the hull is built are copies of like elements' compounds, so a missing competing phase is likelier than usual.", "A partly filled 5f shell has several states in r²SCAN, and a calculation can end in one that is up to 0.1 eV per atom above the lowest, with another gap and another ranking of the magnetic orders. In our tests against measurement, r²SCAN bound trivalent americium too weakly, by about 0.8 eV for each Am atom, and tetravalent by 0.4. So it can make americium divalent where it really isn't.", "r²SCAN puts the filled 5f levels of americium too high and the empty ones too low, so the real gap may be much wider than r²SCAN's, as it was by 1.5 to 2 eV in our tests of three dioxides.", "r²SCAN can choose the wrong magnetic order, or give one to a crystal that really has none."], "caution": "The crystal's structure or ground state is in some doubt; see the notes after the results.", "values": {"band_gap_eV": 2.85, "gap_type": "direct", "valence_top_at": "zone-boundary point k = (0, 1, 0)", "conduction_bottom_at": "zone-boundary point k = (0, 1, 0)", "least_direct_gap_eV": 2.85, "band_gap_with_spin_orbit_eV": null}, "structure": {"cell": {"a": 6.253, "b": 10.818, "c": 6.52, "beta": 108.81}, "sites": [["K", "2a", 0, 0, 0], ["K", "4g", 0, 0.3335, 0], ["Sr", "4h", 0, 0.1667, 0.5], ["Am", "2d", 0, 0.5, 0.5], ["O", "4i", 0.2751, 0, 0.6924], ["O", "8j", 0.2103, 0.3547, 0.6944]], "relaxed_in": "r²SCAN", "starting_structure": "a guess, made by putting other elements into another crystal's structure, with its cell estimated from like compounds, by learned potentials and a fit to DFT's volumes"}, "ground_state": {"method": "r²SCAN", "program": "our DFT code", "energy_above_hull_meV_per_atom": 0, "band_gap_eV": 1.36, "band_gap_with_spin_orbit_eV": 1.15, "magnetic_order": "ferromagnetic", "kind_of_order_is_decided_in_this_method": false}, "notes_on_the_results": {"notes": ["Both edges belong to the majority spin.", "The valence bands are as high at the zone-boundary point k = (0.5, 0.5, −0.5), to within 0.01 eV.", "HSE06 with spin–orbit coupling isn't set up here for magnets. The change that the coupling makes in r²SCAN would leave a gap of 2.64 eV, but what it does to this partly filled shell there needn't hold in HSE06.", "The remaining notes are on the crystal's structure and ground state.", "The ground state's moments on americium are the spins alone, without the orbital moments that spin–orbit coupling brings. The real moments on americium, and their order, may be quite different, or they may vanish.", "The magnetic order is undecided, since the lowest states are too close to rank with confidence.", "The gap depends on the order: in r²SCAN and on the same k-points, another state, with opposed spins and no net moment, has a gap that is 0.08 eV wider."]}, "run_times": {"this_property": ["Our DFT code, HSE06 single point with band energies, 2 runs (12 atoms, 36 k-points, bands at 4 k-points, spin-polarised): 2.6 to 3.5 min each on 16 vCPUs (Intel Xeon).", "Our DFT code, PBEsol+U single point, 2 runs (12 atoms, 18 k-points, spin-polarised): 19 s each on 4 vCPUs (Intel Xeon).", "Our DFT code, PBEsol+U search for the lowest filling of the orbitals (12 atoms, 18 k-points, spin-polarised, light settings): 93 s on 4 vCPUs (Intel Xeon).", "Together these used 1.8 vCPU-hours."]}}